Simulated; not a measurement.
{"formula": "SrLaMnNbO6", "space_group": "Pc", "property": "piezoelectric response", "method": {"name": "r²SCAN+U (U = 1.7 eV on Mn), from the Berry phases and stresses of strained cells, the Born charges and the vibrations at Γ, at 0 K, with those charges from Berry phases, and with the electronic permittivity in HSE06, in its magnetic order and averaged over that order's domains", "program": "dft", "known_error": "In our tests of r²SCAN on three crystals like wurtzite, d₃₃ was 2 to 20% from the measured one, and a soft crystal's coefficients, or those whose electrons' and atoms' parts largely cancel, can be much further off; none of those tests was on a magnet."}, "notes": ["Perturbation theory here doesn't take r²SCAN with spin, so the electronic permittivity, on which k² and g rest in part, is HSE06's. In our tests HSE06's electronic permittivity was 5% below the measured one in MnO, and 7 to 25% below PBEsol+U's in four oxides.", "The coefficients are the independent ones of one structural domain, in Voigt's notation, with x along a and y in the plane of a and b. e is for a held strain, and d for a free crystal. Both change sign in the inverted crystal.", "The remaining notes are on the crystal's structure and ground state.", "In our tests on oxides of divalent Mn or Ni, the gap in r²SCAN with a U was mostly too narrow, by up to 1.8 eV.", "r²SCAN+U can choose the wrong magnetic order, or give one to a crystal that really has none."], "values": {"largest_longitudinal_e_C_per_m2": 0.55, "largest_longitudinal_d_pC_per_N": 3.0, "largest_shear_d_pC_per_N": 6.0, "size_of_hydrostatic_d_pC_per_N": 1.8, "largest_longitudinal_g_mV_m_per_N": 10.5, "largest_thickness_coupling_k2_percent": 0.4, "largest_shear_thickness_coupling_k2_percent": 0.7, "largest_clamped_film_e31f_C_per_m2": 0.42, "largest_harvesting_figure_GPa": 0.66, "e_C_per_m2": {"e11": -0.3, "e12": -0.08, "e13": -0.07, "e15": 0.21, "e24": -0.4, "e26": -0.19, "e31": 0.0, "e32": -0.16, "e33": -0.51, "e35": -0.03}, "d_pC_per_N": {"d11": -1.5, "d12": 0.3, "d13": 0.3, "d15": 2.9, "d24": -4.9, "d26": -3.5, "d31": 1.4, "d32": 0.0, "d33": -3.0, "d35": -0.3}, "elastic_constants_GPa": {"C11": 242, "C12": 106, "C13": 113, "C22": 210, "C23": 106, "C33": 225, "C44": 81.9, "C55": 73.8, "C66": 54.8, "C15": 1.4, "C25": -4.0, "C35": 4.8, "C46": -0.2}}, "structure": {"cell": {"a": 5.677, "b": 5.791, "c": 9.856, "beta": 125.14}, "sites": [["Sr", "2a", 0, 0.213, 0], ["La", "2a", 0.4795, 0.298, 0.4974], ["Mn", "2a", 0.2411, 0.2454, 0.7497], ["Nb", "2a", 0.7423, 0.2465, 0.2502], ["O", "2a", 0.0763, 0.0562, 0.2983], ["O", "2a", 0.4302, 0.4509, 0.2134], ["O", "2a", 0.5091, 0.0391, 0.7026], ["O", "2a", 0.5792, 0.2791, 0.0122], ["O", "2a", 0.8869, 0.2251, 0.4903], ["O", "2a", 0.994, 0.4798, 0.7977]], "relaxed_in": "r²SCAN+U (U = 1.7 eV on Mn)", "starting_structure": "a calculated one from the Materials Project"}, "ground_state": {"method": "r²SCAN+U", "program": "dft", "energy_above_hull_meV_per_atom": 0, "magnetic_order": "antiferromagnetic"}, "notes_on_the_results": {"notes": ["The longitudinal e is largest in size along (x, y, z) = (0.11, 0.58, 0.81), at −0.55 C/m². Of that, −0.01 comes from the electrons with the atoms held, and −0.54 from the atoms' shifts.", "A plate's most nearly longitudinal thickness vibration has a coupling k² of up to 0.4%, with the plate's normal along (x, y, z) = (0.11, 0.61, 0.78). Along it, the static permittivity with the cell held is 31.6, and the stiffness against stretching is 244 GPa. A shear thickness vibration's k² is up to 0.7%, with the normal along b. Its motion is along (x, y, z) = (0.00, 0.00, 1.00), with an e of 0.40 C/m² in size and a stiffness at zero field of 81.9 GPa. The static permittivity along that normal is 30.1.", "In a film that its substrate holds in the plane, the transverse coefficient e₃₁,f, which is the charge on its faces for a stretch in the plane, is up to 0.42 C/m² in size, with the film's normal along (x, y, z) = (−0.75, 0.65, 0.10). With that normal, e₃₁,f is −0.42 C/m² for a stretch along (x, y, z) = (0.52, 0.49, 0.70), against +0.16 for one across that. Of the −0.42, −0.04 comes from the electrons with the atoms held, and −0.38 from the atoms' shifts. The harvesting figure e₃₁,f²/ε is up to 0.66 GPa, with the normal along (x, y, z) = (−0.75, 0.65, 0.10), where the film's relative permittivity is 30.1.", "In size, the largest longitudinal d is 3.0 pC/N, along (x, y, z) = (0.04, 0.44, 0.90). The largest voltage coefficient g of a plate with electrodes on its faces, which is d over the free crystal's permittivity, both along its normal, is 10.5 mV m/N, along (x, y, z) = (0.05, 0.52, 0.85). The largest shear coefficient of any cut is 6.0 pC/N in size, with the field along b, and the shear in a plane that contains the field. The hydrostatic coefficient, which is the polarisation that an equal pressure on all sides gives, is 1.8 pC/N in size.", "For comparison, the crystal was relaxed again and calculated wholly in PBEsol, with a U of 3.9 eV on Mn. Its volume there is 1.3% smaller. Its gap on the k-mesh is then 2.48 eV. That gives a largest longitudinal e of 0.54 C/m² and d of 2.9 pC/N. That relaxation, and any run in PBEsol with phonons or Berry phases, count in this record's times, but not in its values."]}, "run_times": {"this_property": ["r²SCAN+U finite-difference Γ-point phonons with their ground state (40 atoms, 32 k-points, spin-polarised): 2.0 h on 16 vCPUs (AMD EPYC).", "r²SCAN+U single point with Berry-phase polarisation, 134 runs (40 atoms, 45 k-points, spin-polarised): 43 s to 1.9 min each on 16 vCPUs, summing to 2.5 h.", "HSE06 single point (40 atoms, 9 k-points, spin-polarised): 89 s on 16 vCPUs (AMD EPYC).", "HSE06 DFPT permittivity and Born charges with their ground state (40 atoms, 9 k-points, further k-points of its own for the field's response, spin-polarised): 17 min on 32 vCPUs (AMD EPYC).", "PBEsol+U single point, 2 runs (40 atoms, spin-polarised): 71 s (16 k-points) and 1.9 min (80 k-points) on 4 vCPUs.", "PBEsol+U relaxation (40 atoms, 16 k-points, spin-polarised, 6 steps): 92 s on 4 vCPUs (Intel Xeon 6975P-C).", "PBEsol+U single point with band energies, 2 runs (40 atoms, 80 k-points, spin-polarised): 2.2 min (bands at 106 k-points) and 2.5 min (bands at 51 k-points) on 16 vCPUs.", "PBEsol+U DFPT Γ-point phonons, permittivity and Born charges with their ground state (40 atoms, 32 k-points, further k-points of its own for the field's response, spin-polarised): 11 min on 16 vCPUs (AMD EPYC).", "PBEsol+U single point with Berry-phase polarisation, 13 runs (40 atoms, 45 k-points, spin-polarised): 27 to 41 s each on 16 vCPUs (AMD EPYC), summing to 7.5 min.", "Together these used 89 vCPU-hours."]}}